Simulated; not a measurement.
{"formula": "Ac3NpP2N8", "space_group": "P-3m1", "property": "refractive index and optical absorption", "method": {"name": "r²SCAN by independent particles, moved to HSE06's gap, without excitons, local fields, phonons or spin–orbit coupling", "program": "dft", "known_error": "In our test on PbTe, whose gap spin–orbit coupling nearly closes, this method falsely made it a solar cell of 28% efficiency."}, "notes": ["Spin–orbit coupling, which is left out, splits a partly filled f shell, and may change the gap and this spectrum markedly.", "The onsets share the error of HSE06's gap. We have no test on such magnets, and in our tests on four magnetic dioxides of actinides HSE06 missed the measured gap by 0.3 eV on average.", "The remaining notes are on the crystal's structure and ground state.", "A partly filled 5f shell has several states in r²SCAN, and a calculation can end in one that is up to 0.1 eV per atom above the lowest, with another gap and another ranking of the magnetic orders.", "The ground state's moments on neptunium are the spins alone, without the orbital moments that spin–orbit coupling brings. The real moments on neptunium, and their order, may be quite different, or they may vanish.", "r²SCAN puts the filled 5f levels of neptunium too high and the empty ones too low, so the real gap may be much wider than r²SCAN's.", "The ground state's two gaps alone don't show whether spin–orbit coupling has inverted the bands.", "With spin–orbit coupling a gap in r²SCAN is usually too narrow, unless the bands are inverted, so it needn't be nearer the real one than the gap without.", "r²SCAN can choose the wrong magnetic order, or give one to a crystal that really has none."], "caution": "Some of these results are doubtful; see the notes after them.", "values": {"refractive_index_at_long_wavelengths": 2.59, "electronic_permittivity": 6.72, "refractive_index_at_589_nm": 2.84, "refractive_index_at_589_nm_by_polarisation": {"across c": 2.88, "along c": 2.76}, "birefringence_at_long_wavelengths": 0.003, "birefringence_at_589_nm": 0.124, "abbe_number": null, "onset_of_direct_absorption_at_1_per_μm_eV": 2.38, "onset_above_band_gap_eV": 0.56, "onset_of_direct_absorption_at_10_per_μm_eV": 2.73, "direct_absorption_at_589_nm_per_μm": 0.12, "efficiency_of_an_ideal_solar_cell_0.5_μm_thick_by_direct_absorption_percent": 12.8}, "structure": {"cell": {"a": 5.711, "c": 7.28}, "sites": [["Ac", "1a", 0, 0, 0], ["Ac", "2d", "1/3", "2/3", 0.321], ["Np", "1b", 0, 0, 0.5], ["P", "2d", "1/3", "2/3", 0.7792], ["N", "2d", "1/3", "2/3", 0.9974], ["N", "6i", 0.1782, 0.8218, 0.6875]], "relaxed_in": "r²SCAN", "starting_structure": "a calculated one from the Alexandria database"}, "ground_state": {"method": "r²SCAN", "program": "dft", "energy_above_hull_meV_per_atom": 0, "magnetic_order": "antiferromagnetic", "kind_of_order_is_decided_in_this_method": false}, "notes_on_the_results": {"notes": ["Spin–orbit coupling takes much of r²SCAN's gap, so this spectrum, which lacks it, may be far from the real one.", "Every transition is moved up by 1.42 eV, which makes the least direct gap 2.05 eV, as in HSE06. The band gap in HSE06 is 1.82 eV, and without phonons nothing is absorbed between the two.", "The transition across r²SCAN's least direct gap is forbidden or nearly so: its Kane energy 2|p|²/m is under 0.01 eV. The first transition at that point whose mean Kane energy is 1 eV or more lies 1.37 eV higher.", "Direct absorption that is under 1 per μm, but can still matter in a thick piece, begins at the least direct gap of 2.05 eV.", "Some polarisation reaches 1 per μm at 2.33 eV, and at 2.72 eV all of them do, a spread of 0.39 eV. By axis, it is first reached at 2.33 eV across c and 2.72 eV along c.", "Up to 9 eV, the mean ε₂, smoothed by 0.1 eV, has peaks of 2.7 at 2.8 eV, 5.1 at 5.3 eV and 6.2 at 8.5 eV.", "Light of 589 nm lies above the direct gap, so the index there is the real part of a complex one, which we haven't tested and which can change fast with the wavelength. The mean index rises by 0.1042 from 656 to 486 nm, for an Abbe number of 17.7, which doesn't count, since the crystal absorbs at or near those wavelengths.", "Sunlight (AM1.5G) offers 19.0 mA/cm² above the band gap of 1.82 eV, of which a film 500 nm thick on a mirror, with no reflection at its front, absorbs 9.2 by direct transitions. With only the radiative loss of a perfect absorber with that gap, a film's efficiency would be 12.8%. That is as uncertain as the absorption near the edge.", "The shift exceeds the gap that it corrects, so the strength of the absorption near the edge is uncertain. Where that absorption is strong, the index is uncertain too, even at long wavelengths. In a magnet one shift for all transitions is crude, and those within an ion's own shell, which colour many such crystals, are missing. Local fields, which are strong in a molecule or a molecular ion, would lower the index most along its bonds, and can halve the birefringence. With Np, spin–orbit coupling could lower the edge by anything from almost nothing to about 1.2 eV, and no value from this spectrum is corrected for that. If p, d or f levels of Np form a band edge, spin–orbit coupling mixes them, which can brighten a weak or forbidden transition, though not one that parity forbids, and can shrink the spread between polarisations. r²SCAN misplaces the f levels of Np, so the transitions from or to them are unreliable.", "The remaining notes are on the crystal's structure and ground state.", "The magnetic order is undecided, since the lowest states are too close to rank with confidence.", "The gap depends on the order: in r²SCAN and on the same k-points, another state, with a net moment of 2.0 μB per formula unit, has a gap that is 0.08 eV narrower."]}, "run_times": {"this_property": ["HSE06 single point with band energies (28 atoms, 9 k-points, bands at 4 k-points, spin-polarised): 6.1 min on 32 vCPUs (Intel Xeon).", "PBEsol+U single point, 2 runs (28 atoms, 9 k-points, spin-polarised): 23 to 30 s each on 4 vCPUs (Intel Xeon).", "PBEsol+U search for the lowest filling of the orbitals (28 atoms, 9 k-points, spin-polarised, light settings): 5.7 min on 4 vCPUs (Intel Xeon).", "HSE06 single point with band energies, with its SCF unconverged, 2 runs (28 atoms, 9 k-points, bands at 4 k-points, spin-polarised): 2.7 to 4.1 min each on 32 vCPUs (Intel Xeon).", "r²SCAN single point with independent-particle optics, 2 runs (28 atoms, 144 k-points, spin-polarised): 59 s (1 k-point for the optics, 133 empty bands) and 13 min (183 empty bands, k·p interpolation between the k-points) on 16 vCPUs.", "Together these used 11 vCPU-hours."]}}